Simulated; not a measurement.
{"formula": "VCl2", "space_group": "P-3m1", "property": "relaxed structure and ground state", "method": {"name": "PBE0", "program": "dft", "in_general": "The crystal is relaxed with density functional theory in a plane-wave PAW code, using PBE0, a hybrid functional with a quarter of exact exchange, with spin. DFT starts from a learned potential's guess (PET-MAD or PET-OMat) where that lies near the starting structure, and from the starting structure too where the guess goes far. A few collinear magnetic orders are tried wherever a moment survives, and the relaxation keeps the starting symmetry unless such an order lowers it. All this is at 0 K, for perfectly ordered crystals, without zero-point energy, spin–orbit coupling, a Hubbard U or long-range dispersion forces. Here r²SCAN relaxes each crystal first and searches its magnetic orders. PBE0 then relaxes it again on a coarser k-mesh, and its energy is corrected to the usual mesh by the change that r²SCAN shows between the two. In HSE06, where we tested it, that leaves an error of about 2 meV per atom in an insulator, and up to 20 in a metal. Where both functionals give a crystal no moments and a gap of over 0.15 eV, and r²SCAN shows that the coarser mesh displaces its structure, that is corrected in the same way."}, "values": {"volume_Å3_per_atom": 25.34, "density_g_per_cm3": 2.66, "band_gap_eV": 5.13, "least_direct_gap_eV": 5.15, "magnetic_order": "antiferromagnetic", "net_spin_moment_μB_per_formula_unit": 0.0, "largest_atomic_spin_moment_μB": 2.49}, "structure": {"cell": {"a": 3.605, "c": 6.755}, "sites": [["V", "1a", 0, 0, 0], ["Cl", "2d", "1/3", "2/3", 0.2035]], "relaxed_in": "PBE0", "starting_structure": "a calculated one from the Materials Project", "before_relaxation": {"space_group": "P-3m1", "cell": {"a": 3.639, "c": 6.091}, "sites": [["V", "1a", 0, 0, 0], ["Cl", "2d", "1/3", "2/3", 0.2217]]}}, "measured": ["Measured at an unlisted temperature: a = 3.600 Å and c = 5.830 Å (Acta Chemica Scandinavica 13, 2146, 1959; COD 1528165). The relaxed volume is 16.2% larger. Only the cell is compared, since that entry's coordinates are uncertain."], "notes_on_the_results": {"notes": ["Relaxed VCl₂: space group P-3m1, 3 atoms in the primitive cell, 25.34 Å³ per atom, 2.66 g/cm³", "Neighbours: V has 6 Cl at 2.49 Å [VCl₆ octahedron]. Cl has 3 V at 2.49 Å. The shortest V–V distance is 3.61 Å.", "The strongest bonds, judged by their lengths, form layers, and the shortest contact between those is Cl–Cl at 4.51 Å.", "Formation energy: −1.926 eV per atom, from bcc V (space group Im-3m) and Cl₂ molecules.", "Magnetism: antiferromagnetic, with no net moment. Spins are opposed in 2/3 of the V–V pairs at 3.61 Å. The moments within atomic spheres, whose radii are about 0.4 of each atom's shortest bond and so grow with it, are V ±2.49 μB. r²SCAN searched the magnetic orders from nine collinear starts, and its best with opposed spins was then relaxed in PBE0, as were parallel spins. In PBE0 it lies 31 meV per V below them, give or take 12 on these k-meshes. So that difference isn't given as the energy between orders. In r²SCAN itself, the best order with opposed spins lies 48 meV per V below parallel spins.", "This order strains the crystal by up to 0.7% and shifts atoms by up to 0.03 Å, which is averaged out in the structure above.", "r²SCAN had relaxed the crystal to 22.45 Å³ per atom.", "Band gap (PBE0): 5.13 eV, indirect. The least direct gap is 5.15 eV. That is in the zone of the magnetic cell, which is 4 times as large as the crystal's primitive cell and folds its bands. On this structure r²SCAN's gap is 2.53 eV, and its least direct gap is 2.54 eV."]}, "run_times": {"this_calculation": ["r²SCAN single point, 14 runs: from 3 s (3 atoms, 75 k-points, spin-polarised) to 17 s (12 atoms, 48 k-points, spin-polarised, light settings) on 4 vCPUs (Intel Xeon), summing to 1.7 min.", "r²SCAN single point, 2 runs (12 atoms, spin-polarised): 4 s (48 k-points, light settings) and 8 s (128 k-points) on 16 vCPUs (Intel Xeon).", "r²SCAN relaxation, 3 runs (spin-polarised): from 9 s (3 atoms, 196 k-points, 7 steps) to 27 s (6 atoms, 64 k-points, 8 steps) on 4 vCPUs (Intel Xeon), summing to 46 s.", "r²SCAN relaxation, 3 runs (spin-polarised): from 8 s (12 atoms, 36 k-points, 7 steps) to 13 s (12 atoms, 288 k-points, 2 steps) on 16 vCPUs, summing to 33 s.", "PBE0 single point, 2 runs (spin-polarised): 12 s (3 atoms, 192 k-points) and 23 s (12 atoms, 48 k-points) on 16 vCPUs (AMD EPYC).", "PBEsol+U single point, 2 runs (spin-polarised): 7 s (3 atoms, 48 k-points) and 10 s (12 atoms, 8 k-points) on 4 vCPUs (Intel Xeon).", "PBE0 single point, 2 runs (spin-polarised): 31 s (3 atoms, 192 k-points) and 3.2 min (12 atoms, 48 k-points) on 16 vCPUs (Intel Xeon).", "PBE0 relaxation, 4 runs (spin-polarised): from 7 s (3 atoms, 75 k-points, 2 steps) to 3.2 min (12 atoms, 48 k-points, 11 steps) on 16 vCPUs, summing to 4.6 min.", "r²SCAN single point with band energies, 3 runs (12 atoms, 128 k-points, spin-polarised): from 9 s (bands at 51 k-points) to 11 s (bands at 50 k-points) on 16 vCPUs, summing to 30 s.", "PBE0 single point with band energies (12 atoms, 30 k-points, bands at 5 k-points, spin-polarised): 39 s on 16 vCPUs (Intel Xeon).", "Together these used 3.1 vCPU-hours."]}}